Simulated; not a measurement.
{"formula": "CoV2O6", "space_group": "C2/m", "property": "refractive index and optical absorption", "method": {"name": "r²SCAN+U by independent particles, moved to HSE06's gap, without excitons, local fields, phonons or spin–orbit coupling", "program": "dft", "known_error": "We have no test on magnets, and in our tests on 54 other crystals with direct gaps over 1.2 eV, it missed the refractive index measured below the gap by 3% on average."}, "notes": ["In a magnet one shift for all transitions is crude, and those within an ion's own shell, which colour many such crystals, are missing.", "The onsets share the error of HSE06's gap. In our tests on 44 magnetic insulators of 3d metals, HSE06 missed the measured gap, mostly an edge of absorption, by 0.7 eV on average, and was usually too wide.", "The remaining notes are on the crystal's structure and ground state.", "A crystal with this formula and space group has been made, but this one began from another, predicted structure, and needn't have the same arrangement of atoms.", "In our tests on oxides, the gap in r²SCAN with a U missed measured ones by 0.5 eV on average, and was about as often too wide as too narrow.", "r²SCAN+U can choose the wrong magnetic order, or give one to a crystal that really has none."], "caution": "The crystal's structure or ground state is in some doubt; see the notes after the results.", "structure": {"cell": {"a": 9.269, "b": 3.465, "c": 6.696, "beta": 110.89}, "sites": [["Co", "2a", 0, 0, 0], ["V", "4i", 0.1971, 0, 0.6606], ["O", "4i", 0.0406, 0, 0.7282], ["O", "4i", 0.3064, 0, 0.4341], ["O", "4i", 0.3499, 0, 0.888]], "relaxed_in": "r²SCAN+U (U = 2.3 eV on Co and 1 eV on V)", "starting_structure": "a calculated one from the Alexandria database"}, "values": {"refractive_index_at_long_wavelengths": 2.38, "electronic_permittivity": 5.66, "refractive_index_at_589_nm": 2.52, "refractive_index_at_589_nm_by_polarisation": {"along b": 2.42, "perpendicular to the ab plane": 2.42, "along a": 2.71}, "birefringence_at_long_wavelengths": 0.246, "birefringence_at_589_nm": 0.299, "abbe_number": 12, "onset_of_direct_absorption_at_1_per_μm_eV": 3.25, "onset_above_band_gap_eV": 0.03, "onset_of_direct_absorption_at_10_per_μm_eV": 3.44, "direct_absorption_at_589_nm_per_μm": 0, "efficiency_of_an_ideal_solar_cell_0.5_μm_thick_by_direct_absorption_percent": 2.5}, "ground_state": {"method": "r²SCAN+U", "program": "dft", "energy_above_hull_meV_per_atom": 0, "magnetic_order": "antiferromagnetic"}, "notes_on_the_results": {"notes": ["Every transition is moved up by 0.85 eV, which makes the least direct gap 3.25 eV, as in HSE06. The band gap in HSE06 is 3.23 eV, and without phonons nothing is absorbed between the two.", "The transition across r²SCAN+U's least direct gap is weak: its Kane energy 2|p|²/m is 0.08 eV, as a mean over polarisations. No transition at that point up to 3.0 eV higher has a mean Kane energy of 1 eV.", "Some polarisation reaches 1 per μm at 3.25 eV, and at 3.36 eV all of them do, a spread of 0.11 eV. The first polarisation lies at 29° from a and the last along b, 90° apart.", "Up to 10 eV, the mean ε₂, smoothed by 0.1 eV, has peaks of 9.0 at 5.0 eV and 6.5 at 7.8 eV.", "The remaining notes are on the crystal's structure and ground state.", "The crystal's relaxation moved far from the starting structure."]}, "run_times": {"this_property": ["HSE06 single point with band energies (18 atoms, 54 k-points, bands at 9 k-points, spin-polarised): 55 s on 16 vCPUs (AMD EPYC).", "r²SCAN+U single point with independent-particle optics (18 atoms, 242 k-points, 157 bands, k·p interpolation between the k-points, spin-polarised): 79 s on 16 vCPUs (AMD EPYC).", "r²SCAN+U single point with independent-particle optics (18 atoms, 242 k-points, 1 k-point for the optics, 55 empty bands, spin-polarised): 92 s on 16 vCPUs (Intel Xeon).", "Together these used 60 vCPU-minutes."]}}